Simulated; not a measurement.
{"formula": "NaAsS2", "space_group": "P2_1/c", "property": "an insulator's quasiparticle gap, as photoemission measures it", "method": {"name": "G₀W₀, starting from the crystal as relaxed in r²SCAN", "program": "dft", "settings": {"start": "r²SCAN"}, "as_run": ["G₀W₀ from r²SCAN, by the DFT code, on the structure that r²SCAN relaxed in the DFT code, with the screening's full dependence on frequency and without spin–orbit coupling or phonons."], "by_quantity": ["band gap, least direct gap: G₀W₀ from r²SCAN"], "in_general": "One step of many-body perturbation theory corrects a starting functional's band edges for screened exchange and correlation. Excitons, phonons and spin–orbit coupling, which usually lower absorption edges, are left out. Started from r²SCAN it averaged 0.1 eV above 24 simple solids' measured gaps, and started from HSE06 0.3, scattering by 0.2. From r²SCAN, shallow filled d levels left gaps too narrow, by 1.4 eV in CuCl and 0.5 in ZnO, probably partly because our basis is incomplete. The DFT code calculates the quasiparticle levels. Our own scripts extrapolate them in plane waves and k-points, interpolate the corrections onto the crystal's denser bands, and for heavy atoms may estimate spin–orbit coupling from its effect in r²SCAN."}, "notes": ["G₀W₀ from r²SCAN, by the DFT code, on the structure that r²SCAN relaxed in the DFT code, with the screening's full dependence on frequency and without spin–orbit coupling or phonons."], "structure": {"cell": {"a": 5.855, "b": 11.526, "c": 5.608, "beta": 90.65}, "sites": [["Na", "4e", -0.0013, 0.1248, 0.2631], ["As", "4e", 0.4423, 0.1444, 0.7499], ["S", "4e", 0.0725, 0.1258, 0.7644], ["S", "4e", 0.4942, 0.6606, 0.1605]], "relaxed_in": "r²SCAN", "starting_structure": "a measured one from the Crystallography Open Database"}, "values": {"band_gap_by_G₀W₀_from_r²SCAN_in_eV": 2.52, "least_direct_gap_by_G₀W₀_from_r²SCAN_in_eV": 2.52, "excess_of_the_least_direct_gap_over_the_band_gap_by_G₀W₀_from_r²SCAN_in_eV": 0}, "notes_on_the_results": {"notes": ["Band gap by G₀W₀: 2.52 eV, direct, at the zone-boundary point k = (0.5, 0, 0). Here k is in the reciprocal axes of the conventional cell.", "In r²SCAN, G₀W₀'s two edge states lie 1.55 eV apart. With bare exact exchange in place of r²SCAN's exchange and correlation they would lie 6.8 eV apart, so screening takes back 4.3 eV. The quasiparticles' weights Z are 0.75 at the top and 0.78 at the bottom.", "Convergence: 18 k-points, with the screening and the empty bands cut off at 100 eV, give an unconverged 2.44 eV. Extrapolating the mesh, from 8 and 18 points, changes that by −0.01 eV. Extrapolating the basis, by runs with harder PAW files and cutoffs of up to 260 eV on a coarser mesh, and by a remainder that is fitted to higher cutoffs in small cells, changes it by +0.08 eV. The numerical error is about ±0.05 eV, mostly from the basis.", "Spin–orbit coupling changes r²SCAN's gap by under 0.02 eV."], "on_the_method": {"caveats": ["The numerical error is about ±0.05 eV, mostly from the basis."], "uncertainty_of_the_calculation": {"band gap": "0.05 eV"}}}, "run_times": {"this_calculation": ["G₀W₀@r²SCAN quasiparticle energies with their ground state, 4 runs (16 atoms): from 21 s (2 k-points, 931 bands, 100 eV screening cutoff) to 64 s (2 k-points, 1,893 bands, 165 eV screening cutoff) on 4 vCPUs (Intel Xeon), summing to 2.8 min.", "G₀W₀@r²SCAN quasiparticle energies with their ground state, 2 runs (16 atoms): 32 s (18 k-points, 931 bands, 100 eV screening cutoff) and 72 s (2 k-points, 3,675 bands, 260 eV screening cutoff) on 16 vCPUs (Intel Xeon).", "r²SCAN single point with band energies (16 atoms, 24 k-points, bands at 10 k-points): 12 s on 4 vCPUs (Intel Xeon).", "r²SCAN+SOC single point with band energies (16 atoms, 24 k-points, with a search for the band edges over many further k-points): 13 s on 16 vCPUs (AMD EPYC).", "Together these used 43 vCPU-minutes."]}}